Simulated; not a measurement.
{"formula": "KLiNp2Se4", "space_group": "Cmcm", "property": "orbital make-up of the electronic states", "method": {"name": "r²SCAN+rVV10, with Löwdin's projections of the states", "program": "our DFT code", "known_error": "In our tests on 61 crystals, our DFT code and VASP agreed within 0.05 eV on a centre and 1 point on a share nine times in ten, but another choice of orbitals often changes a share by 10 to 60% of itself, and typically moves a centre by 0.1 eV, or by 0.3 for an early metal's d and 0.7 for a metal's p."}, "notes": ["Our DFT code projects the states on free atoms' orbitals, made orthogonal by Löwdin's method, and our own script averages over energy, so counts and shares are approximate.", "A shell's centre is the mean energy of the middle 80% of its filled states, over all its element's atoms, and its marks are the means around their 10% and 90% points. Its count includes its share of the bonds, so a formally empty shell has one too.", "Energies are from the valence-band top, and states are counted down to −12 eV, or −17 for K 3p, Np 6d and Se 4p. A shell may have gaps between its marks, so its centre is a mean and needn't be a level. Weight in a distant band can pull a mark far out, and the centre too.", "In reality the 5f states of Np are much changed by spin–orbit coupling and by correlation, which are left out, so their figures are only a rough guide.", "The shares of the highest filled and the lowest empty state are means over any states that are degenerate with them. Those within 0.3 eV can differ, since a flatter band nearby can outweigh that state.", "The rest of the states lies in shells that aren't named, such as most elements' outer s, or in no orbital, as between the atoms. Most metals' empty p shells aren't projected on, so their neighbours' counts and shares take in part of that weight.", "The d shell of Np is wide enough to take in part of the neighbours' states, so its weight in the filled states can be too high.", "These states are calculated without spin–orbit coupling, which would split Se 4p, and could mix or swap the make-up of the band edges.", "The remaining notes are on the crystal's structure and ground state.", "A partly filled 5f shell has several states in r²SCAN, and a calculation can end in one that is up to 0.1 eV per atom above the lowest, with another gap and another ranking of the magnetic orders.", "The ground state's moments on neptunium are the spins alone, without the orbital moments that spin–orbit coupling brings. The real moments on neptunium, and their order, may be quite different, or they may vanish.", "r²SCAN puts the filled 5f levels of neptunium too high and the empty ones too low, so the real gap may be much wider than r²SCAN's.", "The ground state's two gaps alone don't show whether spin–orbit coupling has inverted the bands.", "r²SCAN+rVV10 can choose the wrong magnetic order, or give one to a crystal that really has none."], "values": {"filled_shells": {"K 3p": {"electrons_per_atom": 6.0, "centre_eV": -14.37, "lower_mark_eV": -14.4, "upper_mark_eV": -14.2}, "Np 6d": {"electrons_per_atom": 1.9, "centre_eV": null, "lower_mark_eV": null, "upper_mark_eV": -2.1}, "Np 5f": {"electrons_per_atom": 4.2, "centre_eV": -0.82, "lower_mark_eV": -2.1, "upper_mark_eV": -0.4}, "Se 4p": {"electrons_per_atom": 4.7, "centre_eV": -2.99, "lower_mark_eV": -4.2, "upper_mark_eV": -2.1}}, "shares_within_0.3_eV_of_the_valence_band_top_percent": {"Np 5f": 74, "Se 4p": 18, "Np 6d": 6, "the rest": 2}, "shares_within_0.3_eV_of_the_conduction_band_bottom_percent": {"Np 6d": 64, "Np 5f": 22, "Se 4p": 8, "the rest": 6}, "shares_of_the_highest_filled_state_percent": {"Np 5f": 74, "Se 4p": 23, "Np 6d": 2, "the rest": 1}, "shares_of_the_lowest_empty_state_percent": {"Np 6d": 75, "Np 5f": 13, "Se 4p": 5, "the rest": 7}}, "structure": {"cell": {"a": 4.255, "b": 14.114, "c": 14.724}, "sites": [["K", "4c", 0, 0.109, 0.25], ["Li", "4c", 0, 0.837, 0.25], ["Np", "8f", 0, 0.3666, 0.0612], ["Se", "4a", 0, 0, 0], ["Se", "4c", 0, 0.4315, 0.25], ["Se", "8f", 0, 0.2657, 0.6122]], "relaxed_in": "r²SCAN+rVV10", "starting_structure": "a calculated one from the Alexandria database"}, "ground_state": {"method": "r²SCAN+rVV10", "program": "our DFT code", "energy_above_hull_meV_per_atom": 6, "magnetic_order": "antiferromagnetic"}, "notes_on_the_results": {"notes": ["Part of Np 6d lies far down, among the s bands, which pull its lower mark down to −13.0 eV, and can pull its centre too, which comes out at −4.35 eV, so neither is given as a value.", "The highest energy at which K 3p holds most of the states is −14.28 eV, and the next band begins 0.55 eV above that."]}, "run_times": {"this_property": ["Our DFT code, r²SCAN+rVV10 single point with density of states (16 atoms, 243 k-points, 784-point k-mesh for the density of states, spin-polarised): 8.8 min on 16 vCPUs (Intel Xeon)."]}}